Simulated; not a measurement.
{"formula": "La3CuSnSe7", "space_group": "P6_3", "property": "point defect", "of": {"defect": "Al on Sn's site"}, "method": {"name": "HSE06 supercell at one k-point, with the atoms held where r²SCAN+rVV10 left them after a search in PBEsol, and corrected for its size", "program": "VASP 6.6.1, with our DFT code for the band gap and the permittivities, and pydefect 0.10.1 for the correction", "known_error": "Only two deep acceptors' levels were checked, which were 0.06 and 0.13 eV deeper than measured; it binds localised holes less deeply than our study in r²SCAN, by up to 2 eV in the widest gaps."}, "notes": ["Charges from +1 to −1 were calculated, in a supercell of 48 atoms whose images lie 10.7 Å apart. There, at one mean-value k-point, away from Γ, VASP relaxed eight defect structures with PBEsol, and then, with r²SCAN+rVV10, the best at each charge that the defect held. A relaxation stops, often at its first step in the second functional, once it is predicted to gain under 4 meV more in the first or 8 meV in the second, and that gain is counted. One that runs out of steps may have up to 50 meV left. The size correction (after Kumagai and Oba) uses a static permittivity of 15.6 to 19.4 by axis.", "Only the nearest neighbours are listed, so longer bonds may be left out.", "The remaining notes are on the crystal's structure and ground state.", "r²SCAN+rVV10 puts Cu's and Ag's filled d levels too high, so such a compound's gap is typically 0.6 to 1.1 eV too narrow, and can close."], "caution": "Some of these results are doubtful; see the notes after them.", "structure": {"cell": {"a": 10.719, "c": 6.313}, "sites": [["La", "6c", 0.1372, 0.3561, 0], ["Cu", "2a", 0, 0, 0.4624], ["Sn", "2b", "1/3", "2/3", 0.5805], ["Se", "2b", "1/3", "2/3", 0.1865], ["Se", "6c", 0.0858, 0.5702, 0.7452], ["Se", "6c", 0.099, 0.2532, 0.475]], "relaxed_in": "r²SCAN+rVV10", "starting_structure": "a calculated one from the Materials Project"}, "values": {"host_band_gap_eV": 2.18, "stable_charges": [0, -1], "further_charges_may_be_stable": true, "transition_levels": [{"charges": "0/-1", "above_valence_band_eV": null, "below_conduction_band_eV": null}]}, "ground_state": {"method": "r²SCAN+rVV10", "program": "our DFT code", "energy_above_hull_meV_per_atom": 0, "magnetic_order": "none"}, "notes_on_the_results": {"notes": ["VASP then ran HSE06 on two of the defect's structures and on the perfect cell, with the atoms held. Those are the states that were stable in r²SCAN or might become so, and the hybrid hasn't tested any other charge. The valence-band top is the perfect cell's highest level, moved by r²SCAN's step from its k-point to the true top, and the gap of 2.2 eV is HSE06's by our DFT code. These values leave out spin–orbit coupling, which narrows the ground state's gap by 0.08 eV.", "A carrier is widely spread in the hybrid. In so small a cell its exchange with itself and the size correction then make its level too deep, so that isn't settled. In our tests such acceptors came out 0.15 to 0.35 eV deeper than measured.", "As the Fermi level rises through the gap, the defect's charge goes from 0 to −1. (0/−1) isn't settled, and came out 0.12 eV above the valence-band top and 2.06 eV below the conduction-band bottom. No positive state was found to be stable in the gap (but no starting structure put a second hole into the first one's distortion).", "Counting from the valence-band top, the study from r²SCAN+rVV10's energies, in the same gap, has (0/−1) at 0.23 eV. That study's energy at a charge of 0 isn't plain r²SCAN's, whose self-interaction tends to spread a carrier. The trapped hole's energy is taken from its orbital, as calculated in the same structure without that carrier.", "At a charge of −1, it has 4 Se at 2.35 to 2.40 Å, where Sn had 4 Se at 2.49 to 2.54 Å. At a charge of 0, with one unpaired electron and 50% of the atoms' spin on one Cu and two Se, it has 4 Se at 2.35 to 2.40 Å, where Sn had 4 Se at 2.49 to 2.54 Å.", "At a charge of 0 a carrier has a wide orbital, which in so small a cell gains up to 0.10 eV too much by exchange with itself, so it may be bound that much less."]}, "run_times": {"this_property": ["Our DFT code, r²SCAN single point, 2 runs (24 atoms): 25 s (36 k-points) and 38 s (96 k-points) on 4 vCPUs (Intel Xeon 6975P-C).", "Our DFT code, r²SCAN single point with band energies, 3 runs (24 atoms): from 46 s (45 k-points, bands at 4 k-points) to 82 s (36 k-points, bands at 38 k-points) on 4 vCPUs (AMD EPYC), summing to 3.1 min.", "Our DFT code, HSE06 single point with band energies (24 atoms, 36 k-points, bands at 3 k-points): 8.8 min on 32 vCPUs (AMD EPYC).", "Our DFT code, r²SCAN DFPT Γ-point phonons, permittivity and Born charges with their ground state (24 atoms, 45 k-points, further k-points of its own for the field's response): 54 min on 4 vCPUs (AMD EPYC 7R43).", "pydefect, finite-size charge corrections, 12 runs: 2 to 3 s each on 4 vCPUs (AMD EPYC), summing to 30 s.", "Its runs, timed or not, include those on the perfect crystal, and the semilocal search for the defect's structures."]}}